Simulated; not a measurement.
{"series": "Core levels of the products of the adsorption of the compounds SiX4 on bare GaN(10-10)", "what_changes": "the ligands", "about": "These values are gathered from the members' own records, and the series may have further members that aren't given here. A pair of members is compared in the methods that have both. The methods disagree on it if two put it in opposite orders, each by more than any stated margin, and it's otherwise too close to tell if one is within that margin. Signs are counted likewise. A percentage is null where the mean size is within the margin. Agreement between methods doesn't show that they're right.", "quantities": [{"quantity": "Si 2p3/2 binding energy from the clean face's vacuum level, in eV", "methods_and_checks": ["Plane-wave PAW DFT in VASP 6.6.1, as the difference of total energies with and without a core hole, corrected on a surface for the hole's periodic images. Each functional takes the same structure, which r²SCAN+rVV10 in our DFT code relaxed, mostly from a learned potential's proposal. Each element's binding energies are tied to one measured line, so the functionals' agreement on their size shows little, and it's their changes between members that test them. The runs have a frozen core, and on our test molecules r²SCAN's 2p shifts of Al, Si, P and S were on average 6 to 7% larger than all-electron PySCF's, by up to 0.6 eV, and some metals' were off by as large a share or more. A small shift whose initial- and final-state parts nearly cancel can be off by a larger one. A member with unlike atoms of an element gives the sort that its note names. Unless the quantity names an element, that atom can be of another element from one member to the next, as the one that binds comes first. Outside metals each face has its own zero, its vacuum level, so a change of binding energy between faces includes that of their potentials, and spectra wouldn't show it as it stands. Members can differ in their site and coverage, and their own records have the known errors."], "members": [{"member": "SiH4", "note": "2p3/2 of Si in SiH3, bonded to 3 H, and to N of the surface; its sort is unchecked against measurements", "r²SCAN": 106.17, "HSE06": 106.2, "PBEsol": 106.11}, {"member": "SiCl4", "note": "2p3/2 of Si in Cl3Si, bonded to 3 Cl, and to N of the surface; its sort is unchecked against measurements", "r²SCAN": 108.26, "HSE06": 108.32, "PBEsol": 108.07}], "agreement": {"margin": 0.1, "all methods": {"on_each_member's_sign": {"agree": 2, "disagree": 0}, "on_each_pair's_order": {"agree": 1, "disagree": 0}}, "HSE06 against r²SCAN": {"on_each_member's_sign": {"agree": 2, "disagree": 0}, "on_each_pair's_order": {"agree": 1, "disagree": 0}, "mean_difference": 0.045, "mean_absolute_difference_as_percent_of_the_mean_size": 0.0, "mean_absolute_difference_in_changes_between_members_as_percent_of_their_mean_size": 1.4}, "PBEsol against r²SCAN": {"on_each_member's_sign": {"agree": 2, "disagree": 0}, "on_each_pair's_order": {"agree": 1, "disagree": 0}, "mean_difference": -0.125, "mean_absolute_difference_as_percent_of_the_mean_size": 0.1, "mean_absolute_difference_in_changes_between_members_as_percent_of_their_mean_size": 6.2}}}, {"quantity": "shift of the named atom's line from the free molecule's, in eV", "methods_and_checks": ["Plane-wave PAW DFT in VASP 6.6.1, as the difference of total energies with and without a core hole, corrected on a surface for the hole's periodic images. Each functional takes the same structure, which r²SCAN+rVV10 in our DFT code relaxed, mostly from a learned potential's proposal. Each element's binding energies are tied to one measured line, so the functionals' agreement on their size shows little, and it's their changes between members that test them. The runs have a frozen core, and on our test molecules r²SCAN's 2p shifts of Al, Si, P and S were on average 6 to 7% larger than all-electron PySCF's, by up to 0.6 eV, and some metals' were off by as large a share or more. A small shift whose initial- and final-state parts nearly cancel can be off by a larger one. A member with unlike atoms of an element gives the sort that its note names. Unless the quantity names an element, that atom can be of another element from one member to the next, as the one that binds comes first. Outside metals each face has its own zero, its vacuum level, so a change of binding energy between faces includes that of their potentials, and spectra wouldn't show it as it stands. Members can differ in their site and coverage, and their own records have the known errors."], "members": [{"member": "SiH4", "note": "2p3/2 of Si in SiH3, bonded to 3 H, and to N of the surface; counted from free SiH4's Si bonded to 4 H; its sort is unchecked against measurements", "r²SCAN": -0.93, "HSE06": -0.9, "PBEsol": -0.99}, {"member": "SiCl4", "note": "2p3/2 of Si in Cl3Si, bonded to 3 Cl, and to N of the surface; counted from free SiCl4's Si bonded to 4 Cl; its sort is unchecked against measurements", "r²SCAN": -1.94, "HSE06": -1.96, "PBEsol": -1.91}], "agreement": {"margin": 0.1, "all methods": {"on_each_member's_sign": {"agree": 2, "disagree": 0}, "on_each_pair's_order": {"agree": 1, "disagree": 0}}, "HSE06 against r²SCAN": {"on_each_member's_sign": {"agree": 2, "disagree": 0}, "on_each_pair's_order": {"agree": 1, "disagree": 0}, "mean_difference": 0.005, "mean_absolute_difference_as_percent_of_the_mean_size": 1.7, "mean_absolute_difference_in_changes_between_members_as_percent_of_their_mean_size": 5.0}, "PBEsol against r²SCAN": {"on_each_member's_sign": {"agree": 2, "disagree": 0}, "on_each_pair's_order": {"agree": 1, "disagree": 0}, "mean_difference": -0.015, "mean_absolute_difference_as_percent_of_the_mean_size": 3.1, "mean_absolute_difference_in_changes_between_members_as_percent_of_their_mean_size": 8.9}}}, {"quantity": "shift from the substrate's own line, of a surface atom that the species has changed, in eV", "methods_and_checks": ["Plane-wave PAW DFT in VASP 6.6.1, as the difference of total energies with and without a core hole, corrected on a surface for the hole's periodic images. Each functional takes the same structure, which r²SCAN+rVV10 in our DFT code relaxed, mostly from a learned potential's proposal. Each element's binding energies are tied to one measured line, so the functionals' agreement on their size shows little, and it's their changes between members that test them. The runs have a frozen core, and on our test molecules r²SCAN's 2p shifts of Al, Si, P and S were on average 6 to 7% larger than all-electron PySCF's, by up to 0.6 eV, and some metals' were off by as large a share or more. A small shift whose initial- and final-state parts nearly cancel can be off by a larger one. A member with unlike atoms of an element gives the sort that its note names. Unless the quantity names an element, that atom can be of another element from one member to the next, as the one that binds comes first. Outside metals each face has its own zero, its vacuum level, so a change of binding energy between faces includes that of their potentials, and spectra wouldn't show it as it stands. Members can differ in their site and coverage, and their own records have the known errors."], "members": [{"member": "SiH4", "note": "1s of surface N bonded to 3 Ga, and to Si of the species; its sort is unchecked against measurements", "r²SCAN": 0.62, "HSE06": 0.63, "PBEsol": 0.55}, {"member": "SiCl4", "note": "2p3/2 of surface Ga bonded to 3 N, and to Cl of the species; its sort is unchecked against measurements", "r²SCAN": 0.43, "HSE06": 0.46, "PBEsol": 0.4}], "agreement": {"margin": 0.1, "all methods": {"on_each_member's_sign": {"agree": 2, "disagree": 0}, "on_each_pair's_order": {"agree": 1, "disagree": 0}}, "HSE06 against r²SCAN": {"on_each_member's_sign": {"agree": 2, "disagree": 0}, "on_each_pair's_order": {"agree": 1, "disagree": 0}, "mean_difference": 0.02, "mean_absolute_difference_as_percent_of_the_mean_size": 3.8, "mean_absolute_difference_in_changes_between_members_as_percent_of_their_mean_size": 10.5}, "PBEsol against r²SCAN": {"on_each_member's_sign": {"agree": 2, "disagree": 0}, "on_each_pair's_order": {"agree": 1, "disagree": 0}, "mean_difference": -0.05, "mean_absolute_difference_as_percent_of_the_mean_size": 9.5, "mean_absolute_difference_in_changes_between_members_as_percent_of_their_mean_size": 21.1}}}]}